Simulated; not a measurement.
{"formula": "Ba3AgFe2O9", "space_group": "P-3m1", "property": "Bader charges", "method": {"name": "r²SCAN+U (U = 2.5 eV on Fe), with Bader's analysis of the density", "program": "our DFT code", "known_error": "In our tests on over 100 crystals, our DFT code's and VASP's mean charges of an element differed by 0.01 e in the median, and by about 0.3 e at most, in perchlorates, where our DFT code's match a calculation with all the electrons."}, "notes": ["Sites are numbered by element in the order of the structure's list, and are given only where an element's atoms differ by 0.05 e or more.", "A Bader charge is not an oxidation state: in a salt it's usually smaller, and in an alloy it also counts how the atoms share the space.", "Our own script averages the atoms' charges, and gives any maximum of the density on a bond between two like atoms of a non-metal or metalloid to those atoms.", "Electrons between the atoms, as in an electride, count as an atom's unless the density has a maximum there.", "The remaining notes are on the crystal's structure and ground state.", "r²SCAN+U can choose the wrong magnetic order, or give one to a crystal that really has none."], "caution": "The crystal's structure or ground state is in some doubt; see the notes after the results.", "structure": {"cell": {"a": 5.678, "c": 6.955}, "sites": [["Ag", "1a", 0, 0, 0], ["Ba", "1b", 0, 0, 0.5], ["Ba", "2d", "1/3", "2/3", 0.1671], ["Fe", "2d", "1/3", "2/3", 0.6636], ["O", "3f", 0.5, 0, 0.5], ["O", "6i", 0.1742, 0.8258, 0.82]], "relaxed_in": "r²SCAN+U (U = 2.5 eV on Fe)", "starting_structure": "a calculated one from the Alexandria database"}, "values": {"mean_charges_e": {"Ag": 1.27, "Ba": 1.6, "Fe": 1.92, "O": -1.1}, "charges_of_unlike_sites_e": {"O1": -1.15, "O2": -1.08}, "mean_basin_volumes_Å3": {"Ag": 11.8, "Ba": 20.5, "Fe": 7.0, "O": 11.9}}, "ground_state": {"method": "r²SCAN+U", "program": "our DFT code", "energy_above_hull_meV_per_atom": 80, "magnetic_order": "antiferromagnetic"}, "notes_on_the_results": {"notes": ["The remaining notes are on the crystal's structure and ground state.", "The crystal comes out as a metal with its U, which suits insulators: a U favours moments, and an order of charges or orbitals that would open a gap can be missed."]}, "run_times": {"this_property": ["Our DFT code, r²SCAN+U single point with Bader charges (30 atoms, 243 k-points, spin-polarised): 39 s on 16 vCPUs (AMD EPYC)."]}}